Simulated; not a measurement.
{"formula": "C10H22Cl4N2Pd", "space_group": "P2_1/c", "property": "refractive index and optical absorption", "method": {"name": "r²SCAN+rVV10 by independent particles, moved to HSE06's gap, without excitons, local fields, phonons or spin–orbit coupling", "program": "dft", "known_error": "In our tests on three crystals of molecules or rare-gas atoms the refractive index was 6 to 9% too high, partly because their relaxed cells are denser than the measured ones."}, "notes": ["If this gap lies between the filled and the empty d levels of Pd, excitations within that shell can absorb light far below it.", "The onsets rest on HSE06's gap, which is too narrow in such crystals, and leave out excitons, which lower a real edge and so take back much of that error, or reverse it. In our two tests, that gap lay 0.3 and 0.4 eV above the measured edge of absorption.", "Coordinates of k are in the reciprocal axes of the conventional cell.", "The remaining notes are on the crystal's structure and ground state.", "In a crystal of molecules, the gap in r²SCAN+rVV10 was typically 35 to 45% narrower than by G₀W₀ in our tests."], "caution": "Some of these results are doubtful; see the notes after them.", "values": {"refractive_index_at_long_wavelengths": 1.71, "electronic_permittivity": 2.92, "refractive_index_at_589_nm": 1.74, "refractive_index_at_589_nm_by_polarisation": {"at 44° from c": 1.73, "along b": 1.74, "at 45° from a": 1.76}, "birefringence_at_long_wavelengths": 0.027, "birefringence_at_589_nm": 0.028, "abbe_number": 25, "onset_of_direct_absorption_at_1_per_μm_eV": 3.63, "onset_above_band_gap_eV": 0.05, "onset_of_direct_absorption_at_10_per_μm_eV": 3.7, "direct_absorption_at_589_nm_per_μm": 0, "efficiency_of_an_ideal_solar_cell_0.5_μm_thick_by_direct_absorption_percent": 0.8}, "structure": {"cell": {"a": 11.107, "b": 7.2, "c": 9.441, "beta": 91.68}, "sites": [["N", "4e", 0.1807, 0.0097, 0.5726], ["H", "4e", 0.099, 0.548, 0.0979], ["H", "4e", 0.1529, 0.5254, 0.8532], ["H", "4e", 0.1709, 0.1526, 0.5663], ["H", "4e", 0.2193, 0.7167, 0.9452], ["H", "4e", 0.2335, 0.022, 0.7871], ["H", "4e", 0.266, 0.6889, 0.1984], ["H", "4e", 0.3386, 0.1586, 0.3869], ["H", "4e", 0.3674, 0.5508, 0.7989], ["H", "4e", 0.3927, 0.185, 0.6575], ["H", "4e", 0.4457, 0.6915, 0.0238], ["H", "4e", 0.4525, -0.0105, 0.7471], ["Pd", "2a", 0, 0, 0], ["C", "4e", 0.2196, 0.5658, 0.934], ["C", "4e", 0.2679, 0.5376, 0.1902], ["C", "4e", 0.3434, 0.0074, 0.401], ["C", "4e", 0.393, 0.0326, 0.6589], ["C", "4e", 0.4378, 0.5391, 0.0169], ["Cl", "4e", 0.0155, 0.2227, 0.8247], ["Cl", "4e", 0.2024, 0.0439, 0.0622]], "relaxed_in": "r²SCAN+rVV10", "starting_structure": "a measured one from the Crystallography Open Database"}, "ground_state": {"method": "r²SCAN+rVV10", "program": "dft", "energy_above_hull_meV_per_atom": 67, "magnetic_order": "none"}, "notes_on_the_results": {"notes": ["Every transition is moved up by 1.41 eV, which makes the least direct gap 3.63 eV, as in HSE06. The band gap in HSE06 is 3.58 eV, and without phonons nothing is absorbed between the two.", "The transition across r²SCAN+rVV10's least direct gap, at a point near k = (0.06, 0.21, −0.06), is weak: its Kane energy 2|p|²/m is 0.08 eV, as a mean over polarisations. That is summed over the 2 transitions within about 0.03 eV of the lowest. The first transition at that point whose mean Kane energy is 1 eV or more lies 2.63 eV higher. But absorption is strong just above that gap, so the transition across the least direct gap doesn't describe the edge.", "Some polarisation reaches 1 per μm at 3.63 eV, but from 4.10 to 4.51 eV none does, and only at 4.85 eV do they all. The first polarisation lies at 3° from c and the last at 35° from a, 51° apart. In between, the strongest absorption falls back to 0.00 per μm, at 4.27 eV.", "Up to 11 eV, the mean ε₂, smoothed by 0.1 eV, has 5 peaks, of which the lowest in energy and the most prominent are 1.3 at 3.8 eV, 2.0 at 4.9 eV, 2.5 at 6.3 eV and 1.3 at 8.3 eV.", "Spin–orbit coupling, which is left out, narrows the band gap by 0.08 eV, and may move the onsets by as much.", "A weaker band lies below the main absorption, and the onset at 1 per μm may be either's."]}, "run_times": {"this_property": ["HSE06 single point with band energies (78 atoms, 18 k-points, bands at 7 k-points): 54 s on 32 vCPUs (Intel Xeon).", "r²SCAN+rVV10 single point with independent-particle optics (78 atoms, 24 k-points, 313 bands, k·p interpolation between the k-points): 2.4 min on 16 vCPUs (Intel Xeon).", "r²SCAN+rVV10 single point with independent-particle optics (78 atoms, 24 k-points, 1 k-point for the optics, 110 empty bands): 24 s on 16 vCPUs (AMD EPYC).", "Together these used 74 vCPU-minutes."]}}